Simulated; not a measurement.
{"formula": "HfPd9Al2", "space_group": "P4/mmm", "property": "plasma frequency and Fermi velocity", "method": {"name": "r²SCAN", "program": "The DFT code and BoltzTraP2 26.3.1", "known_error": "In our tests on 28 metals, its plasma frequencies missed the measured ones by 13% in the median and were mostly too high, most of all in the magnets Fe and FeSn, at 1.7 and 2.6 times the measured."}, "notes": ["BoltzTraP2 interpolated the bands from 1800 irreducible k-points. The sums over the Fermi surface are at 300 K, without spin–orbit coupling. The plasma frequency is Drude's, unscreened. All electrons are taken to have one mean free path λ, which isn't calculated. Correlations that make electrons heavier are left out."], "structure": {"cell": {"a": 3.935, "c": 11.591}, "sites": [["Hf", "1a", 0, 0, 0], ["Pd", "1c", 0.5, 0.5, 0], ["Pd", "2e", 0, 0.5, 0.5], ["Pd", "2h", 0.5, 0.5, 0.3355], ["Pd", "4i", 0, 0.5, 0.1722], ["Al", "2g", 0, 0, 0.3411]], "relaxed_in": "r²SCAN", "starting_structure": "a calculated one from the Alexandria database"}, "values": {"plasma_frequency_eV": 3.71, "rms_fermi_velocity_1e5_m_per_s": 3.82, "resistivity_times_mean_free_path_1e-16_ohm_m2": 16.2, "lowest_plasma_frequency_eV": 2.92, "highest_plasma_frequency_eV": 4.04, "resistivity_times_mean_free_path_along_best_axis_1e-16_ohm_m2": 14.7, "resistivity_times_mean_free_path_along_worst_axis_1e-16_ohm_m2": 20.0}, "ground_state": {"method": "r²SCAN", "program": "dft", "energy_above_hull_meV_per_atom": 23, "magnetic_order": "none"}, "notes_on_the_results": {"notes": ["The plasma frequency is 4.04 eV in the ab plane and 2.92 along c, with a root mean square of 3.71. On their own k-mesh, these sums have 0.54 states per eV and atom at the Fermi level.", "The resistivity times λ is 14.7 × 10⁻¹⁶ Ω m² in the ab plane and 20.0 along c, with a harmonic mean of 16.2."]}, "run_times": {"this_property": ["r²SCAN single point with band energies (12 atoms, 256 k-points, bands at 56 k-points): 29 s on 4 vCPUs (AMD EPYC).", "r²SCAN single point with band energies, 10 runs (12 atoms, 256 k-points): from 15 s (bands at 300 k-points) to 28 s (bands at 320 k-points) on 16 vCPUs (AMD EPYC), summing to 3.7 min.", "BoltzTraP2, band interpolation and Boltzmann transport, 5 runs (12 atoms, 10 bands): from 5 s (56 irreducible k-points) to 24 s (1,800 irreducible k-points) on 4 vCPUs (AMD EPYC), summing to 51 s.", "Together these used 65 vCPU-minutes."]}}